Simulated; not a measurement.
{"formula": "Zr2CoGa3", "space_group": "Cm", "property": "plasma frequency and Fermi velocity", "method": {"name": "r²SCAN", "program": "The DFT code and BoltzTraP2 26.3.1", "known_error": "In our tests on 28 metals, its plasma frequencies missed the measured ones by 13% in the median and were mostly too high, most of all in the magnets Fe and FeSn, at 1.7 and 2.6 times the measured."}, "notes": ["BoltzTraP2 interpolated the bands from 3157 irreducible k-points. The sums over the Fermi surface are at 300 K, without spin–orbit coupling. The plasma frequency is Drude's, unscreened. All electrons are taken to have one mean free path λ, which isn't calculated. Correlations that make electrons heavier are left out.", "These are the figures of the magnetic order that is given, and can change much with that order.", "The remaining notes are on the crystal's structure and ground state.", "r²SCAN puts the magnetic metals Cr, Fe and Co too low in energy beside many of their compounds, so one that has been made can seem unstable, most of all where that element is among its competing phases.", "A non-collinear magnetic order, of which none was calculated, may be lower.", "r²SCAN can give a metal moments that are too large, or that the real one lacks, and can choose the wrong order."], "caution": "The crystal's structure or ground state is in some doubt; see the notes after the results.", "structure": {"cell": {"a": 9.831, "b": 4.137, "c": 6.514, "beta": 131.06}, "sites": [["Zr", "2a", 0, 0, 0], ["Zr", "2a", 0.0829, 0, 0.5863], ["Co", "2a", 0.3759, 0, 0.5966], ["Ga", "2a", 0.3778, 0, 0.1887], ["Ga", "2a", 0.6932, 0, 0.9714], ["Ga", "2a", 0.7144, 0, 0.4246]], "relaxed_in": "r²SCAN", "starting_structure": "a calculated one from the Materials Project"}, "values": {"plasma_frequency_eV": 1.74, "rms_fermi_velocity_1e5_m_per_s": 2.09, "resistivity_times_mean_free_path_1e-16_ohm_m2": 36.5, "lowest_plasma_frequency_eV": 1.47, "highest_plasma_frequency_eV": 1.99, "resistivity_times_mean_free_path_along_best_axis_1e-16_ohm_m2": 29.9, "resistivity_times_mean_free_path_along_worst_axis_1e-16_ohm_m2": 46.0}, "ground_state": {"method": "r²SCAN", "program": "dft", "energy_above_hull_meV_per_atom": 50, "magnetic_order": "antiferromagnetic"}, "notes_on_the_results": {"notes": ["The plasma frequency is 1.99 eV at 9° from [10−1], 1.73 along b and 1.47 at 20° from [101], with a root mean square of 1.74. On their own k-mesh, these sums have 0.44 states per eV and atom at the Fermi level.", "The resistivity times λ is 29.9 × 10⁻¹⁶ Ω m² at 7° from [10−1], 37.0 along b and 46.0 at 23° from [101], with a harmonic mean of 36.5.", "The remaining notes are on the crystal's structure and ground state.", "Learned potentials relaxed some other structures of this formula and put them higher, and DFT didn't calculate them, so one may still be lower.", "In its magnetic order, a distortion shifts atoms by up to 0.01 Å, which is averaged out in the structure that is given."]}, "run_times": {"this_property": ["r²SCAN single point with band energies, 17 runs (24 atoms, 288 k-points, spin-polarised): from 2.1 min (bands at 55 k-points) to 8.7 min (bands at 451 k-points) on 16 vCPUs (AMD EPYC), summing to 98 min.", "BoltzTraP2, band interpolation and Boltzmann transport, 5 runs (24 atoms, 18 bands): from 6 s (55 irreducible k-points) to 87 s (3,157 irreducible k-points) on 4 vCPUs (AMD EPYC), summing to 2.0 min.", "Together these used 26 vCPU-hours."]}}